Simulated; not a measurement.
{"formula": "MgSnO3", "space_group": "R3c", "property": "point defect", "of": {"defect": "Li on Mg's site"}, "method": {"name": "DD-RSH-CAM supercell at one k-point, with the atoms held where r²SCAN left them after a search in PBEsol, and corrected for its size", "program": "VASP 6.6.1, with our DFT code for the band gap and the permittivities, and pydefect 0.10.1 for the correction", "known_error": "Four deep acceptors' levels were 0.4 to 1.2 eV deeper than measured."}, "notes": ["Charges from +1 to −1 were calculated, in a supercell of 80 atoms whose images lie 10.5 Å apart. There, at one mean-value k-point, away from Γ, VASP relaxed eight defect structures with PBEsol, and then, with r²SCAN, the best at each charge that the defect held. A relaxation stops, often at its first step in the second functional, once it is predicted to gain under 4 meV more in the first or 8 meV in the second, and that gain is counted. One that runs out of steps may have up to 50 meV left. The size correction (after Kumagai and Oba) uses a static permittivity of 9.7 to 12.4 by axis.", "VASP then ran DD-RSH-CAM on four of the defect's structures and on the perfect cell, with the atoms held. Those are the states that were stable in r²SCAN or might become so, and the hybrid hasn't tested any other charge. The valence-band top is the perfect cell's highest level, moved by r²SCAN's step from its k-point to the true top, and the gap of 5.6 eV is DD-RSH-CAM's by our DFT code. These values leave out spin–orbit coupling, which hardly changes the ground state's gap. DD-RSH-CAM's share of exact exchange falls from 100% at short range to 27% at long range, which is the inverse of the crystal's electronic permittivity, and is half way between at 0.3 Å.", "This Li has no valence electron left to give once the defect's charge is −1, so at +1 the further holes are on the host's atoms, some of which may have formed a new bond. Only the nearest neighbours are listed, so longer bonds may be left out.", "The remaining notes are on the crystal's structure and ground state.", "The gap in r²SCAN is typically 20 to 30% too narrow, by our tests."], "caution": "Some of these results are doubtful; see the notes after them.", "values": {"host_band_gap_eV": 5.56, "stable_charges": [1, 0, -1], "further_charges_may_be_stable": true, "transition_levels": [{"charges": "+1/0", "above_valence_band_eV": 0.74, "below_conduction_band_eV": 4.82}, {"charges": "0/-1", "above_valence_band_eV": 2.23, "below_conduction_band_eV": 3.33}]}, "structure": {"cell": {"a": 5.238, "c": 14.04}, "sites": [["Mg", "6a", 0, 0, 0], ["Sn", "6a", 0, 0, 0.2091], ["O", "18b", 0.0355, 0.3635, 0.2741]], "relaxed_in": "r²SCAN", "starting_structure": "a calculated one from the Alexandria database"}, "ground_state": {"method": "r²SCAN", "program": "our DFT code", "energy_above_hull_meV_per_atom": 6, "magnetic_order": "none"}, "notes_on_the_results": {"notes": ["As the Fermi level rises through the gap, the defect's charge goes from +1 to 0, then −1. (+1/0) lies 0.74 eV above the valence-band top and 4.82 eV below the conduction-band bottom. (0/−1) lies 2.23 eV above the valence-band top and 3.33 eV below the conduction-band bottom.", "Counting from the valence-band top, the study from r²SCAN's energies, in HSE06's gap of 4.1 eV, has (0/−1) at 1.42 eV. That puts (0/−1) 2.72 eV below HSE06's conduction-band bottom. That study's energy at a charge of 0 isn't plain r²SCAN's, whose self-interaction tends to spread a carrier. The trapped hole's energy is taken from its orbital, as calculated in the same structure without that carrier.", "At a charge of −1, it has 6 O at 2.02 to 2.32 Å, where Mg had 6 O at 2.04 to 2.18 Å. At a charge of 0, with one unpaired electron and 84% of the atoms' spin on one O, it has 3 O at 1.91 to 2.01 Å, where Mg had 6 O at 2.04 to 2.18 Å (of which 3 O are now 2.38 to 2.67 Å away), and lies 0.3 Å off the site. At a charge of +1, it has 4 O at 1.82 to 2.03 Å, where Mg had 6 O at 2.04 to 2.18 Å (of which 2 O are now 2.60 to 2.64 Å away), and lies 0.5 Å off the site, and one O atom has moved 1.3 Å off its site.", "At a charge of +1, DD-RSH-CAM leaves a force of 1.6 eV/Å, net of any in the perfect cell, on an atom, so that state might gain up to some tenths of an eV by relaxing. With self-interaction taken out, the study in r²SCAN traps a hole 1.42 eV from the valence-band top, at a charge of 0. Methods can differ by half an eV or more on such a carrier, even on one structure.", "No starting structure put a second hole into the first one's distortion, so a state with two may lie lower than any here, which would deepen its level or add one.", "In the study in r²SCAN, the last hole at a charge of +1 is bound hardly more deeply, if at all, than one that traps itself in the perfect crystal, which gains 0.67 eV with its self-interaction avoided. So it may belong or pass to the host, and that charge may not be stable. In our tests on nine oxides of Zn, Cd or main-group metals, DD-RSH-CAM's gap was always wider than the measured one, by 0.7 eV on average. So this gap may be too wide, and levels may lie nearer one edge or both than is given."]}, "run_times": {"this_property": ["Our DFT code, r²SCAN DFPT permittivity and Born charges with their ground state (10 atoms, 108 k-points, further k-points of its own for the field's response): 30 s on 4 vCPUs (AMD EPYC).", "Our DFT code, RPA@r²SCAN dielectric matrix at one q-point with its ground state (10 atoms, 4 k-points, 998 empty bands, 150 eV screening cutoff): 8 s on 16 vCPUs (AMD EPYC).", "Our DFT code, DD-RSH-CAM single point (10 atoms, 4×4×4 k-mesh): 18 s on 16 vCPUs (AMD EPYC).", "Our DFT code, DD-RSH-CAM's screened stand-in single point with band energies (10 atoms, 4×4×4 k-mesh, bands at 2 k-points): 31 s on 16 vCPUs (AMD EPYC).", "Our DFT code, r²SCAN single point (10 atoms, 108 k-points): 7 s on 4 vCPUs (AMD EPYC).", "Our DFT code, HSE06 single point with band energies (10 atoms, 4×4×4 k-mesh, bands at 2 k-points): 19 s on 16 vCPUs (AMD EPYC).", "Our DFT code, r²SCAN single point with band energies (10 atoms, 196 k-points, bands at 4 k-points): 9 s on 4 vCPUs (AMD EPYC).", "Our DFT code, r²SCAN DFPT Γ-point phonons, permittivity and Born charges with their ground state (10 atoms, 108 k-points, further k-points of its own for the field's response): 22 s on 16 vCPUs (AMD EPYC).", "pydefect, finite-size charge corrections, 16 runs: 2 to 3 s each on 4 vCPUs, summing to 35 s.", "Its runs, timed or not, include those on the perfect crystal, and the semilocal search for the defect's structures."]}}